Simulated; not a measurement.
{"formula": "Ba(IO3)2·H2O", "space_group": "C2/c", "property": "effective masses", "method": {"name": "r²SCAN without spin–orbit coupling or phonons, as the bare bands' conductivity masses, averaged over each edge's carriers at 300 K", "program": "The DFT code and BoltzTraP2 26.3.1", "known_error": "We have no test on bands as narrow as its holes', whose masses depend strongly on the functional, and whose real carriers often hop as small polarons, while in our tests the electrons' masses of 12 semiconductors were 8% off HSE06's."}, "notes": ["A carrier's mass is the harmonic mean over directions.", "The distance to the next band is the least at one k-point, among the states within 0.1 eV of the edge.", "Spin–orbit coupling on its heavy atoms can change the masses markedly.", "Coordinates of k are in the reciprocal axes of the conventional cell.", "The remaining notes are on the crystal's structure and ground state.", "The gap in r²SCAN is typically 20 to 30% too narrow, by our tests."], "caution": "Some of these results are doubtful; see the notes after them.", "structure": {"cell": {"a": 13.22, "b": 8.024, "c": 9.031, "beta": 131.3}, "sites": [["Ba", "4e", 0, 0.14, 0.25], ["H", "8f", 0.033, 0.2647, 0.8625], ["I", "8f", 0.1861, 0.4641, 0.6961], ["O", "4e", 0, 0.8045, 0.25], ["O", "8f", 0.0871, 0.3444, 0.0926], ["O", "8f", 0.1467, 0.0493, 0.6335], ["O", "8f", 0.1847, 0.4076, 0.5007]], "relaxed_in": "r²SCAN", "starting_structure": "a measured one from the Crystallography Open Database"}, "values": {"electron_mass_mₑ": 1.1, "electron_masses_by_direction_mₑ": {"at 3° from c": 0.51, "at 3° from the normal to the bc plane": 1.5, "along b": 4.1}, "electron_density_of_states_mass_mₑ": 2.1, "effective_density_of_conduction_states_at_300_K_per_cm3": 7.6e+19, "conduction_bottom_at": "zone-boundary point k = (0.5, 0.5, 0)", "distance_to_the_next_conduction_band_eV": 0.28, "hole_mass_mₑ": 5.5, "hole_masses_by_direction_mₑ": {"at 9° from c": 2.7, "at 9° from the normal to the bc plane": 7.4, "along b": 24}, "hole_density_of_states_mass_mₑ": 9.5, "effective_density_of_valence_states_at_300_K_per_cm3": 7.4e+20, "valence_top_at": "near k = (0, 0.44, 0)", "distance_to_the_next_valence_band_eV": 0.0}, "ground_state": {"method": "r²SCAN", "program": "dft", "energy_above_hull_meV_per_atom": 0, "magnetic_order": "none"}, "notes_on_the_results": {"notes": ["HSE06 puts the valence top at Γ, so the holes' masses may differ from these."]}, "run_times": {"this_property": ["r²SCAN single point with band energies, 5 runs (24 atoms, 3×3×3 k-mesh): from 11 s (bands at 48 k-points) to 26 s (bands at 320 k-points) on 16 vCPUs (AMD EPYC), summing to 1.7 min.", "r²SCAN single point with band energies (24 atoms, 3×3×3 k-mesh, bands at 1 k-point): 11 s on 4 vCPUs (AMD EPYC).", "BoltzTraP2, band interpolation and Boltzmann transport (24 atoms, 10 bands, 564 irreducible k-points): 7 s on 4 vCPUs (AMD EPYC).", "Together these used 28 vCPU-minutes."]}}